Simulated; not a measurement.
{"material": "amorphous Y₅₇Zr₄₃ oxide", "family": "amorphous high-κ oxides", "design": {"base": "Zr", "second": "Y", "second_percent": 57, "third": null, "third_percent": 0, "fourth": null, "fourth_percent": 0, "nitrogen": 0}, "nominal_atomic_percent": {"O": 63.17, "Y": 20.99, "Zr": 15.84}, "method": "One cell of this glass, which learned potentials quenched from the melt and DFT then relaxed. One cell's values scatter about the glass's. Springs kept the hot anions from pairing. So fast a quench leaves more disorder than a real glass has, and the composition may really crystallise or unmix. VASP then calculated the cells in r²SCAN+rVV10 at one k-point, without spin. A cell counts as relaxed if no force is over 0.15 eV/Å. A learned potential proposes how the ions follow a strain or a field, and directions in which it slides are pinned. That can leave one cell's modulus a fifth too high. The moduli are Voigt's averages, an upper bound. Neighbours are counted within 1.32 times the cation's usual distance to its three nearest anions, and their means are over the cations. The mean bond length averages each kind of bond's median. The formation energy is from the elements' crystals and molecules, whose runs had their own cutoff and k-meshes, with no correction. The electrons' responses are plain r²SCAN's. The spectrum is of independent electrons on a finer mesh, with the empty bands raised by HSE06's shift. Tauc's line is fitted where α is 30,000 to 200,000 per cm, and no gap is given where it ends well below the cells' lowest transitions. The index is at 633 nm, from ε∞ in a finite field, with that spectrum's dispersion.", "check_against_measurements": {"summary": "Against measurements on dense films and bulk glasses of oxides and oxynitrides, this method's mean error, and its root-mean-square error in a change, were: density 1% low and 5% (45 cases); Young's modulus 18% low and 21% (29 cases); index 1% high and 3% (34 cases); dielectric constant κ 3% low and 37% (76 cases); Tauc gap 13% low and 23% (31 cases, and 1 with no value). Over amorphous materials of all sorts, they were 1% high and 2% for 50 bond lengths, and 1% high and 13% for 53 coordination numbers. No formation energy or thermal conductivity was compared.", "properties": {"density": {"bar": "met", "least_change_taken_as_resolved": "12%"}, "Young's modulus": {"bar": "missed, with an error in a change of 21% (23% among films), against a bar of 11% and 64% for predicting no change", "least_change_taken_as_resolved": "26%"}, "refractive index": {"bar": "missed, with an error in a change of 4.1% among films, against a bar of 3.5% and 19% for predicting no change", "least_change_taken_as_resolved": "7%"}, "dielectric constant κ": {"bar": "missed, with an error in a change of 37% (45% among films), against a bar of 15% and 90% for predicting no change", "least_change_taken_as_resolved": "57%"}, "Tauc gap": {"bar": "missed, with an error in a change of 23%, against a bar of 9% and 39% for predicting no change", "least_change_taken_as_resolved": "26%"}, "mean bond length": {"bar": "missed, with an error in a change of 2.7% among films, against a bar of 2% and 22% for predicting no change", "least_change_taken_as_resolved": "4%"}, "mean coordination number": {"bar": "missed, with an error in a change of 13% (15% among films), against a bar of 10% and 69% for predicting no change", "least_change_taken_as_resolved": "17%"}}}, "known_limit": "In the comparison with measurements, five of nine films with much La or Zr had a calculated κ of 1.6 to 1.8 times the measured one, though two of LaLuO₃ had a third too little. So a rise in κ that comes from adding either may not be real.", "atoms_in_the_cell": {"O": 65, "Y": 22, "Zr": 16}, "density_g_per_cm3": 5.29, "youngs_modulus_gpa": 144.828, "mean_coordination": 6.368, "mean_bond_length_angstrom": 2.231, "formation_energy_ev_per_atom": -3.79, "bulk_modulus_gpa": 124.366, "shear_modulus_gpa": 55.451, "failures": [], "structure_from_the_learned_potential": {"cubic_cell_side_angstrom": 11.207, "positions_angstrom": {"O": [[6.869, 3.02, 8.457], [10.922, 10.914, 10.104], [2.972, 8.368, 5.476], [4.177, 8.803, 2.052], [2.514, 1.205, 1.442], [1.466, 9.866, 7.694], [8.213, 9.577, 4.415], [5.949, 2.543, 2.646], [2.02, 4.905, 7.739], [10.891, 7.629, 1.189], [6.989, 8.187, 2.12], [4.256, 9.052, 10.62], [6.843, 6.11, 0.518], [3.994, 1.602, 7.444], [0.005, 7.441, 5.432], [1.775, 6.733, 3.053], [3.509, 11.055, 3.836], [9.548, 6.406, 3.426], [0.566, 2.291, 10.25], [9.257, 9.462, 1.368], [1.682, 9.814, 1.563], [0.808, 4.616, 5.238], [5.079, 0.12, 1.582], [9.355, 2.976, 9.45], [1.438, 5.065, 10.309], [8.773, 2.78, 0.983], [3.202, 5.609, 4.858], [6.083, 3.254, 11.027], [6.819, 8.76, 7.483], [10.204, 0.731, 7.852], [10.515, 6.043, 8.243], [3.255, 7.185, 8.208], [3.454, 3.303, 10.026], [6.832, 8.553, 10.686], [5.432, 0.718, 10.133], [8.42, 0.39, 10.591], [4.653, 4.376, 7.958], [11.109, 9.517, 3.642], [5.599, 6.005, 5.829], [9.47, 8.466, 9.948], [9.948, 3.392, 6.831], [2.58, 10.924, 10.093], [2.408, 2.654, 4.417], [7.309, 5.815, 8.68], [8.136, 6.277, 6.081], [1.168, 8.455, 10.295], [9.407, 9.392, 7.177], [9.72, 3.512, 4.064], [3.417, 3.867, 2.128], [5.721, 10.751, 5.456], [4.985, 6.368, 2.602], [1.269, 2.422, 7.313], [4.256, 9.744, 7.852], [4.219, 6.139, 10.957], [1.304, 0.18, 5.459], [0.605, 4.15, 2.045], [7.566, 0.097, 8.119], [8.309, 1.006, 5.741], [7.407, 4.717, 3.054], [9.344, 5.782, 0.111], [5.443, 8.231, 4.491], [10.425, 0.825, 3.965], [7.383, 3.411, 5.988], [7.591, 0.483, 2.718], [10.749, 0.358, 1.422]], "Y": [[5.931, 10.001, 9.256], [3.45, 10.899, 6.034], [0.111, 3.895, 8.555], [1.256, 0.127, 3.152], [1.179, 0.723, 8.693], [8.677, 7.344, 7.921], [7.737, 2.542, 4.017], [0.071, 2.248, 5.397], [6.747, 1.334, 0.737], [5.889, 10.024, 3.26], [7.055, 6.688, 3.982], [3.046, 3.422, 6.525], [7.807, 4.404, 10.273], [4.936, 7.932, 6.638], [11.153, 6.663, 10.341], [1.972, 3.234, 0.469], [0.032, 9.671, 5.968], [1.807, 6.551, 6.322], [9.574, 4.555, 2.116], [3.987, 1.788, 2.948], [9.899, 5.227, 5.462], [5.609, 4.504, 1.651]], "Zr": [[7.52, 10.363, 6.172], [3.409, 10.539, 0.731], [11.194, 9.625, 0.483], [8.471, 2.122, 7.483], [2.009, 4.565, 3.514], [2.699, 9.036, 9.103], [5.016, 2.384, 9.12], [3.69, 7.496, 3.645], [9.978, 1.593, 11.055], [11.173, 7.565, 3.225], [9.297, 10.463, 8.973], [3.306, 5.316, 9.359], [8.344, 7.729, 0.556], [9.274, 10.699, 3.017], [6.552, 4.858, 7.066], [5.31, 7.593, 0.674]]}}, "structure_relaxed_by_dft": {"cubic_cell_side_angstrom": 11.183, "positions_angstrom": {"O": [[6.859, 3.017, 8.445], [10.908, 10.906, 10.069], [2.95, 8.372, 5.465], [4.169, 8.795, 2.047], [2.503, 1.199, 1.449], [1.475, 9.842, 7.681], [8.172, 9.529, 4.388], [5.942, 2.543, 2.644], [2.014, 4.896, 7.722], [10.837, 7.609, 1.18], [6.972, 8.164, 2.109], [4.253, 9.018, 10.597], [6.852, 6.082, 0.522], [3.969, 1.588, 7.426], [11.176, 7.42, 5.416], [1.756, 6.73, 3.046], [3.495, 11.015, 3.823], [9.513, 6.412, 3.422], [0.562, 2.29, 10.236], [9.242, 9.447, 1.368], [1.67, 9.77, 1.574], [0.825, 4.606, 5.237], [5.067, 0.129, 1.583], [9.325, 2.943, 9.425], [1.437, 5.056, 10.288], [8.745, 2.78, 0.985], [3.197, 5.627, 4.841], [6.046, 3.247, 10.997], [6.809, 8.736, 7.466], [10.201, 0.728, 7.817], [10.512, 6.046, 8.2], [3.251, 7.165, 8.2], [3.424, 3.276, 9.996], [6.821, 8.52, 10.659], [5.422, 0.713, 10.112], [8.4, 0.373, 10.58], [4.651, 4.365, 7.95], [11.072, 9.517, 3.662], [5.575, 5.977, 5.819], [9.455, 8.457, 9.918], [9.909, 3.409, 6.824], [2.576, 10.897, 10.084], [2.4, 2.647, 4.405], [7.3, 5.801, 8.664], [8.105, 6.243, 6.079], [1.167, 8.434, 10.271], [9.384, 9.371, 7.156], [9.707, 3.53, 4.067], [3.41, 3.859, 2.128], [5.713, 10.753, 5.443], [4.973, 6.366, 2.6], [1.255, 2.431, 7.303], [4.257, 9.721, 7.839], [4.233, 6.099, 10.947], [1.283, 0.199, 5.454], [0.601, 4.16, 2.042], [7.554, 0.107, 8.097], [8.348, 0.98, 5.712], [7.402, 4.711, 3.045], [9.342, 5.752, 0.089], [5.426, 8.215, 4.495], [10.401, 0.874, 3.897], [7.336, 3.355, 5.964], [7.563, 0.469, 2.714], [10.726, 0.345, 1.406]], "Y": [[5.931, 9.978, 9.24], [3.439, 10.867, 6.025], [0.105, 3.885, 8.546], [1.255, 0.142, 3.152], [1.203, 0.729, 8.667], [8.659, 7.333, 7.906], [7.746, 2.523, 3.989], [0.045, 2.246, 5.391], [6.731, 1.331, 0.737], [5.884, 10.006, 3.257], [7.042, 6.679, 3.976], [3.029, 3.412, 6.506], [7.783, 4.388, 10.254], [4.923, 7.902, 6.636], [11.138, 6.647, 10.313], [1.966, 3.229, 0.474], [0.042, 9.652, 5.977], [1.794, 6.542, 6.319], [9.55, 4.558, 2.11], [3.985, 1.785, 2.952], [9.899, 5.243, 5.46], [5.595, 4.501, 1.651]], "Zr": [[7.516, 10.337, 6.148], [3.4, 10.505, 0.746], [11.171, 9.61, 0.468], [8.45, 2.107, 7.467], [2.009, 4.567, 3.503], [2.709, 9.014, 9.095], [5.005, 2.382, 9.105], [3.669, 7.498, 3.639], [9.957, 1.586, 11.038], [11.136, 7.569, 3.215], [9.284, 10.447, 8.952], [3.303, 5.297, 9.34], [8.339, 7.702, 0.56], [9.262, 10.678, 3.008], [6.555, 4.837, 7.045], [5.305, 7.572, 0.677]]}}, "run_times": ["melt and quench on the learned potential PET-MAD-S 1.6 (with VASP's single points, to correct its pressure), 6 runs (98 to 103 atoms): 5,870 to 11,042 s each on 4 vCPUs (AMD EPYC).", "r²SCAN+rVV10 relaxation in VASP, 6 runs (98 to 103 atoms): 220 to 896 s each on 16 vCPUs (AMD EPYC, Intel Xeon).", "r²SCAN response to a field in VASP, 4 runs (98 to 103 atoms): 2,141 to 2,856 s each on 16 vCPUs (AMD EPYC).", "r²SCAN+rVV10 force constants in VASP, 4 runs (98 to 103 atoms): 301 to 606 s each on 16 vCPUs (AMD EPYC).", "r²SCAN+rVV10 elastic constants in VASP, 6 runs (98 to 103 atoms): 696 to 1,321 s each on 16 vCPUs (AMD EPYC, Intel Xeon).", "HSE06 levels in VASP, 4 runs (98 to 103 atoms): 183 to 528 s each on 16 vCPUs (AMD EPYC, Intel Xeon).", "r²SCAN optical spectrum in VASP, 4 runs (98 to 103 atoms): 965 to 1,208 s each on 16 vCPUs (AMD EPYC, Intel Xeon)."]}